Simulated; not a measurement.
{"formula": "CaYCuTe2S", "space_group": "Cmcm", "property": "dielectric response", "method": {"name": "r²SCAN perturbation theory, at 0 K", "program": "dft", "known_error": "In our tests against measurements, in r²SCAN, electronic permittivities over 5, in transition metals' compounds, were typically 16% too high (12 crystals), and static ones under 20 in those compounds were 13% off (10, mostly measured at room temperature)."}, "notes": ["In our tests on crystals that have gaps under 1.5 eV and no Pb or Bi, the electronic permittivity was up to 40% off.", "Our six compounds of Cu had electronic permittivities 15 to 38% too high.", "The indices and the reflectance, at normal incidence, hold well below the gap and above the vibrations, and the polarisability is by Clausius and Mossotti's relation. A single permittivity is a mean over directions, and the single index and the reflectance follow from the mean electronic permittivity. The principal indices are listed lowest first, and the birefringence is their spread.", "Tensors have x along a and y in the plane of a and b, and a Born tensor is that of the atom at its site's listed position, with a row for each direction of the field.", "The listed frequencies are harmonic, at Γ and transverse, with each degenerate set given once. Stability away from Γ wasn't calculated.", "The values leave out spin–orbit coupling.", "The remaining notes are on the crystal's structure and ground state.", "r²SCAN puts Cu's and Ag's filled d levels too high, so such a compound's gap is typically 0.6 to 1.1 eV too narrow, and can close.", "With spin–orbit coupling a gap in r²SCAN is usually too narrow, so it needn't be nearer the real one than the gap without."], "caution": "Some of these results are doubtful; see the notes after them.", "structure": {"cell": {"a": 4.145, "b": 13.995, "c": 10.439}, "sites": [["Ca", "4c", 0, 0.28, 0.25], ["Y", "4a", 0, 0, 0], ["Cu", "4c", 0, 0.518, 0.25], ["Te", "8f", 0, 0.3506, 0.5695], ["S", "4c", 0, 0.9287, 0.25]], "relaxed_in": "r²SCAN", "starting_structure": "a calculated one from the Open Quantum Materials Database"}, "values": {"static_permittivity": 18.0, "electronic_permittivity": 8.56, "ionic_permittivity": 9.4, "refractive_index": 2.93, "principal_refractive_indices": [2.884, 2.921, 2.974], "birefringence": 0.09, "reflectance_below_the_gap": 0.241, "electronic_polarisability_Å3_per_formula_unit": 25.9, "static_permittivity_tensor": [[17.5, 0, 0], [0, 16.9, 0], [0, 0, 19.5]], "electronic_permittivity_tensor": [[8.84, 0, 0], [0, 8.53, 0], [0, 0, 8.32]], "born_charges_e": [{"site": "Ca", "mean": 2.93, "tensor": [[2.51, 0, 0], [0, 3.42, 0], [0, 0, 2.85]]}, {"site": "Y", "mean": 3.8, "tensor": [[4.52, 0, 0], [0, 2.86, 0.82], [0, 0.4, 4.01]]}, {"site": "Cu", "mean": 0.52, "tensor": [[0.58, 0, 0], [0, 0.57, 0], [0, 0, 0.4]]}, {"site": "Te", "mean": -2.31, "tensor": [[-2.62, 0, 0], [0, -2.31, 0.31], [0, 0.55, -2.0]]}, {"site": "S", "mean": -2.62, "tensor": [[-2.37, 0, 0], [0, -2.24, 0], [0, 0, -3.27]]}], "infrared_active_frequencies_cm-1": [60, 67, 91, 92, 106, 112, 122, 129, 134, 141, 177, 181, 195, 200, 223, 228], "permittivity_that_each_adds": [0.01, 0.05, 0.07, 0.16, 1.84, 0.21, 1.18, 0.63, 0.43, 1.74, 0.62, 0.19, 0.07, 0.88, 0.43, 0.9], "other_optical_frequencies_cm-1": [49, 66, 78, 80, 89, 97, 99, 114, 117, 131, 138, 139, 152, 160, 198, 222, 267], "highest_polar_longitudinal_frequency_cm-1": 273}, "ground_state": {"method": "r²SCAN", "program": "dft", "energy_above_hull_meV_per_atom": 67, "magnetic_order": "none"}, "notes_on_the_results": {"notes": ["The k-mesh may be coarse for the vibrations. It wasn't refined further, since a small error in their forces would change the static permittivity by under 4%.", "The least direct gap is only 1.23 eV in r²SCAN, whose gaps are usually too narrow, so the electronic permittivity and the figures that grow with it may be too large. In our tests r²SCAN's ε∞ was 7% above measurement in GaAs, but 29% in Cu₂O, whose band edge has d states.", "Of the 9.40 that the ions add to the mean permittivity, 1.84 comes from the vibration at 106 cm⁻¹ (kinetic energy 81% Ca), 1.74 from that at 141 cm⁻¹ (62% Y and 30% Te) and 1.18 from that at 122 cm⁻¹ (41% Ca, 37% Y and 17% Te). The lowest vibration that adds 0.1 or more is at 92 cm⁻¹ (60% Y and 22% Te), and adds 0.16. The polar vibrations' mean frequency, weighted by what each adds and taken over inverse squares, is 135 cm⁻¹.", "The lowest optical vibration's kinetic energy is 77% Te and 23% Y, and the highest one's 96% S.", "The structure's symmetry forbids piezoelectricity."]}, "run_times": {"this_property": ["r²SCAN DFPT Γ-point phonons, permittivity and Born charges with their ground state (12 atoms, 96 k-points, 750-point k-mesh for the density and further k-points of its own for the field's response): 3.5 min on 16 vCPUs (Intel Xeon)."]}}